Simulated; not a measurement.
{"formula": "Hf3TaN", "space_group": "Pm-3m", "property": "surface energy and work function", "of": {"face": "(1 1 0)", "termination": "half a plane of Hf, with HfTaN at 1.57 Å beneath it as cut"}, "method": {"name": "r²SCAN on a slab", "program": "dft", "known_error": "In our r²SCAN tests, work functions were 0.2 eV too low on average and up to 0.7 (37 faces of 16 crystals), and five elements' mean surface energies within 21% of measurement; compounds' are untested."}, "notes": ["The surface stress is rough: in our test on one face of a metal, it went from 0.8 to 1.9 N/m with the mesh and the thickness.", "The cut leaves half of one plane on each side, and a face that ends in a whole plane can have very different values.", "The cut breaks 28.7 Hf–Hf (3.14 Å), 21.5 Hf–Ta (3.14 Å) and 7.2 Hf–N (2.22 Å) bonds per nm², for the two new faces together.", "The slab is bare and stoichiometric. A learned potential (PET-OMat) chose its cut and starting positions, from which r²SCAN relaxed it. A reconstruction may have been missed, and no other thickness was tried.", "The values leave out spin–orbit coupling."], "values": {"surface_energy_J_per_m2": 2.61, "work_function_eV": 3.17, "tensile_surface_stress_averaged_over_directions_N_per_m": 1.7, "outer_atoms_move_out_from_slab_middle_A": {"Hf": -0.42}}, "structure": {"cell": {"a": 4.44}, "sites": [["Hf", "3c", 0, 0.5, 0.5], ["Ta", "1a", 0, 0, 0], ["N", "1b", 0.5, 0.5, 0.5]], "relaxed_in": "r²SCAN", "starting_structure": "a calculated one from the Alexandria database", "slab": {"atoms": 25, "thickness_A": 15.7, "surface_cell": {"a": 4.44, "b": 6.28, "gamma": 90.0}}}, "ground_state": {"method": "r²SCAN", "program": "dft", "energy_above_hull_meV_per_atom": 82, "magnetic_order": "none"}, "notes_on_the_results": {"notes": ["Another cut of this face gives 2.67 J/m², as the mean of its two sides."]}, "run_times": {"this_property": ["The learned potential PET-OMat, first guess at the structure, which DFT may not use (5 atoms): 12 s on 4 vCPUs (AMD EPYC).", "The learned potential PET-OMat, screening and relaxations of candidate slabs, 3 runs (at most 112 atoms): from 28 s (1 face) to 2.9 min (7 faces) on 16 vCPUs, summing to 4.3 min.", "r²SCAN relaxation in a fixed cell (20 atoms, 81 k-points, cell with vacuum, 5 steps): 3.6 min on 4 vCPUs (Intel Xeon Platinum 8259CL).", "r²SCAN relaxation in a fixed cell, 4 runs (cell with vacuum): from 32 s (30 atoms, 36 k-points, 5 steps) to 88 s (60 atoms, 24 k-points, 5 steps) on 16 vCPUs (AMD EPYC), summing to 4.0 min.", "r²SCAN single point, 4 runs: from 16 s (5 atoms, 2,535 k-points) to 1.9 min (20 atoms, 169 k-points, cell with vacuum) on 4 vCPUs, summing to 4.3 min.", "r²SCAN single point, 5 runs: from 35 s (30 atoms, 81 k-points, cell with vacuum) to 1.7 min (60 atoms, 45 k-points, cell with vacuum) on 16 vCPUs (AMD EPYC), summing to 4.5 min.", "Together these used 4.0 vCPU-hours.", "These runs were for 5 cuts of its faces together."]}}